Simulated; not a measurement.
{"series": "Capture at the (+1/0) level of Fe_Ga in β-Ga₂O₃, alone and with a neighbouring defect", "what_changes": "the neighbour", "about": "These values are gathered from the members' own records, and the series may have further members that aren't given here. A pair of members is compared in the methods that have both. The methods disagree on it if two put it in opposite orders, each by more than any stated margin, and it's otherwise too close to tell if one is within that margin. Signs are counted likewise. A percentage is null where the mean size is within the margin. Agreement between methods doesn't show that they're right.", "quantities": [{"quantity": "the level above the valence band, in eV", "methods_and_checks": ["DFT, in supercells of 120 to 224 sites, with the screened hybrid HSE06, r²SCAN with 1/ε∞ of exact exchange (DD-r²SCAN), the middle-range hybrid HISS and plain r²SCAN. Each has its own band edges and its own curves, along the line between the two charges' minima. A small v is a vacancy. HSE06's levels passed their lab check, missing 55 measured ones, mostly in Si, Ge and GaN, by 0.13 eV on average (10% of the gap), while HISS's and r²SCAN's failed it. HSE06's differences within a host missed by 0.14 eV, nearly their own mean size, its only three in oxides were about 0.4 eV too shallow, and no gate oxide or silicon nitride was checked."], "members": [{"member": "Fe_Ga", "note": "It lies on site 2 of Ga's 2 kinds (6 O at a mean 2.00 Å in the crystal). Its own record has further notes.", "HSE06": 0.65, "DD-r²SCAN": 0.89, "HISS": 0.79}, {"member": "Fe_Ga–H_i", "note": "It lies on site 2 of Ga's 2 kinds (6 O at a mean 2.00 Å in the crystal). Its own record has further notes.", "HSE06": 3.05, "DD-r²SCAN": 3.86, "HISS": 3.37, "r²SCAN": 2.51}, {"member": "Fe_Ga–Li_Ga", "note": "It lies on site 1 of Ga's 2 kinds (4 O at a mean 1.84 Å in the crystal) and site 2 of Ga's 2 kinds (6 O at a mean 2.00 Å in the crystal). Its own record has further notes.", "HSE06": 1.07, "HISS": 1.68}, {"member": "Fe_Ga–Li_i", "note": "It lies on site 2 of Ga's 2 kinds (6 O at a mean 2.00 Å in the crystal). Its own record has further notes.", "HSE06": 3.03, "DD-r²SCAN": 3.81, "HISS": 3.33, "r²SCAN": 2.46}, {"member": "Be_Ga–Fe_Ga", "note": "It lies on site 1 of Ga's 2 kinds (4 O at a mean 1.84 Å in the crystal) and site 2 of Ga's 2 kinds (6 O at a mean 2.00 Å in the crystal). Its own record has further notes.", "HSE06": 0.84, "HISS": 1.17, "r²SCAN": 0.71}, {"member": "C_O–Fe_Ga", "note": "It lies on site 2 of Ga's 2 kinds (6 O at a mean 2.00 Å in the crystal) and site 3 of O's 3 kinds (3 Ga at a mean 1.87 Å in the crystal). Its own record has further notes.", "HSE06": 2.69, "DD-r²SCAN": 3.37, "HISS": 3.25, "r²SCAN": 2.08}, {"member": "F_O–Fe_Ga", "note": "It lies on site 1 of O's 3 kinds (3 Ga at a mean 1.91 Å in the crystal) and site 2 of Ga's 2 kinds (6 O at a mean 2.00 Å in the crystal).", "HSE06": 3.02, "DD-r²SCAN": 3.81, "HISS": 3.33}, {"member": "Fe_Ga–Mg_Ga", "note": "It lies on site 2 of Ga's 2 kinds (6 O at a mean 2.00 Å in the crystal) and site 2 of Ga's 2 kinds (6 O at a mean 2.00 Å in the crystal). Its own record has further notes.", "HSE06": 0.65, "HISS": 0.8}, {"member": "Al_Ga–Fe_Ga", "note": "It lies on site 2 of Ga's 2 kinds (6 O at a mean 2.00 Å in the crystal) and site 2 of Ga's 2 kinds (6 O at a mean 2.00 Å in the crystal). Its own record has further notes.", "HSE06": 0.64, "DD-r²SCAN": 0.89, "HISS": 0.79, "r²SCAN": 0.48}, {"member": "Fe_Ga–Si_Ga", "note": "It lies on site 1 of Ga's 2 kinds (4 O at a mean 1.84 Å in the crystal) and site 2 of Ga's 2 kinds (6 O at a mean 2.00 Å in the crystal).", "HSE06": 3.32, "DD-r²SCAN": 4.12, "HISS": 3.63, "r²SCAN": 2.77}, {"member": "Fe_Ga–S_O", "note": "It lies on site 1 of O's 3 kinds (3 Ga at a mean 1.91 Å in the crystal) and site 2 of Ga's 2 kinds (6 O at a mean 2.00 Å in the crystal). +1 is never the stable charge. Its own record has further notes.", "HSE06": 1.38, "HISS": 1.81}, {"member": "Cl_O–Fe_Ga", "note": "It lies on site 1 of O's 3 kinds (3 Ga at a mean 1.91 Å in the crystal) and site 2 of Ga's 2 kinds (6 O at a mean 2.00 Å in the crystal).", "HSE06": 3.01, "DD-r²SCAN": 3.79, "HISS": 3.31, "r²SCAN": 2.45}, {"member": "Ca_Ga–Fe_Ga", "note": "It lies on site 2 of Ga's 2 kinds (6 O at a mean 2.00 Å in the crystal) and site 2 of Ga's 2 kinds (6 O at a mean 2.00 Å in the crystal). Its own record has further notes.", "HSE06": 0.62, "DD-r²SCAN": 0.88, "HISS": 0.76, "r²SCAN": 0.53}, {"member": "Fe_Ga–Zn_Ga", "note": "It lies on site 1 of Ga's 2 kinds (4 O at a mean 1.84 Å in the crystal) and site 2 of Ga's 2 kinds (6 O at a mean 2.00 Å in the crystal). Its own record has further notes.", "DD-r²SCAN": 0.89, "HISS": 0.8}, {"member": "Fe_Ga–Ge_Ga", "note": "It lies on site 1 of Ga's 2 kinds (4 O at a mean 1.84 Å in the crystal) and site 2 of Ga's 2 kinds (6 O at a mean 2.00 Å in the crystal). Its own record has further notes.", "HSE06": 3.27, "DD-r²SCAN": 4.08, "HISS": 3.59, "r²SCAN": 2.7}, {"member": "Fe_Ga–Zr_Ga", "note": "It lies on site 2 of Ga's 2 kinds (6 O at a mean 2.00 Å in the crystal) and site 2 of Ga's 2 kinds (6 O at a mean 2.00 Å in the crystal).", "HSE06": 3.18, "DD-r²SCAN": 3.99, "HISS": 3.51, "r²SCAN": 2.56}, {"member": "Fe_Ga–In_Ga", "note": "It lies on site 2 of Ga's 2 kinds (6 O at a mean 2.00 Å in the crystal) and site 2 of Ga's 2 kinds (6 O at a mean 2.00 Å in the crystal). Its own record has further notes.", "HSE06": 0.69, "DD-r²SCAN": 0.93, "HISS": 0.81, "r²SCAN": 0.54}, {"member": "Fe_Ga–Sn_Ga", "note": "It lies on site 2 of Ga's 2 kinds (6 O at a mean 2.00 Å in the crystal) and site 2 of Ga's 2 kinds (6 O at a mean 2.00 Å in the crystal).", "HSE06": 3.33, "DD-r²SCAN": 4.12, "HISS": 3.64, "r²SCAN": 2.76}, {"member": "Fe_Ga–Hf_Ga", "note": "It lies on site 2 of Ga's 2 kinds (6 O at a mean 2.00 Å in the crystal) and site 2 of Ga's 2 kinds (6 O at a mean 2.00 Å in the crystal).", "HSE06": 3.19, "DD-r²SCAN": 4.0, "HISS": 3.52, "r²SCAN": 2.6}]}, {"quantity": "the mean of the two charges' relaxation energies, in eV", "methods_and_checks": ["DFT, in supercells of 120 to 224 sites, with the screened hybrid HSE06, r²SCAN with 1/ε∞ of exact exchange (DD-r²SCAN), the middle-range hybrid HISS and plain r²SCAN. Each has its own band edges and its own curves, along the line between the two charges' minima. A small v is a vacancy. These missed their lab check: 20 in HSE06, mostly in GaN, were too large by 0.17 eV on average (53% of their mean), as an offset and not a factor, though changes within a host were good to 28%."], "members": [{"member": "Fe_Ga", "note": "It lies on site 2 of Ga's 2 kinds (6 O at a mean 2.00 Å in the crystal). Its own record has further notes. HSE06's and r²SCAN's rest on an extended curve.", "HSE06": 1.07, "DD-r²SCAN": 1.03}, {"member": "Fe_Ga–H_i", "note": "It lies on site 2 of Ga's 2 kinds (6 O at a mean 2.00 Å in the crystal). Its own record has further notes. r²SCAN's rests on an extended curve.", "HSE06": 0.99, "HISS": 1.09, "r²SCAN": 0.83}, {"member": "Fe_Ga–Li_Ga", "note": "It lies on site 1 of Ga's 2 kinds (4 O at a mean 1.84 Å in the crystal) and site 2 of Ga's 2 kinds (6 O at a mean 2.00 Å in the crystal). Its own record has further notes. HISS's and r²SCAN's rest on an extended curve. In HISS Fe_Ga–Li_Ga(0) changes its electronic state on the way to the conduction band, probably as its remaining hole hops to the carrier's atom.", "HSE06": 1.19, "HISS": 1.44, "r²SCAN": 0.79}, {"member": "Fe_Ga–Li_i", "note": "It lies on site 2 of Ga's 2 kinds (6 O at a mean 2.00 Å in the crystal). Its own record has further notes. r²SCAN's rests on an extended curve.", "HISS": 1.09, "r²SCAN": 0.81}, {"member": "Be_Ga–Fe_Ga", "note": "It lies on site 1 of Ga's 2 kinds (4 O at a mean 1.84 Å in the crystal) and site 2 of Ga's 2 kinds (6 O at a mean 2.00 Å in the crystal). Its own record has further notes.", "HSE06": 1.03, "r²SCAN": 0.93}, {"member": "C_O–Fe_Ga", "note": "It lies on site 2 of Ga's 2 kinds (6 O at a mean 2.00 Å in the crystal) and site 3 of O's 3 kinds (3 Ga at a mean 1.87 Å in the crystal). Its own record has further notes.", "HSE06": 0.96}, {"member": "F_O–Fe_Ga", "note": "It lies on site 1 of O's 3 kinds (3 Ga at a mean 1.91 Å in the crystal) and site 2 of Ga's 2 kinds (6 O at a mean 2.00 Å in the crystal). r²SCAN's rests on an extended curve.", "HSE06": 1.0, "DD-r²SCAN": 1.07, "HISS": 1.1, "r²SCAN": 0.84}, {"member": "Fe_Ga–Mg_Ga", "note": "It lies on site 2 of Ga's 2 kinds (6 O at a mean 2.00 Å in the crystal) and site 2 of Ga's 2 kinds (6 O at a mean 2.00 Å in the crystal). Its own record has further notes.", "HSE06": 0.99, "r²SCAN": 0.89}, {"member": "Al_Ga–Fe_Ga", "note": "It lies on site 2 of Ga's 2 kinds (6 O at a mean 2.00 Å in the crystal) and site 2 of Ga's 2 kinds (6 O at a mean 2.00 Å in the crystal). Its own record has further notes. r²SCAN's rests on an extended curve.", "DD-r²SCAN": 1.03, "r²SCAN": 0.92}, {"member": "Fe_Ga–Si_Ga", "note": "It lies on site 1 of Ga's 2 kinds (4 O at a mean 1.84 Å in the crystal) and site 2 of Ga's 2 kinds (6 O at a mean 2.00 Å in the crystal). r²SCAN's rests on an extended curve.", "HSE06": 0.96, "HISS": 1.07, "r²SCAN": 0.75}, {"member": "Fe_Ga–S_O", "note": "It lies on site 1 of O's 3 kinds (3 Ga at a mean 1.91 Å in the crystal) and site 2 of Ga's 2 kinds (6 O at a mean 2.00 Å in the crystal). +1 is never the stable charge. Its own record has further notes.", "HSE06": 0.8, "DD-r²SCAN": 0.93, "HISS": 0.94}, {"member": "Cl_O–Fe_Ga", "note": "It lies on site 1 of O's 3 kinds (3 Ga at a mean 1.91 Å in the crystal) and site 2 of Ga's 2 kinds (6 O at a mean 2.00 Å in the crystal). r²SCAN's rests on an extended curve.", "HSE06": 0.92, "r²SCAN": 0.78}, {"member": "Ca_Ga–Fe_Ga", "note": "It lies on site 2 of Ga's 2 kinds (6 O at a mean 2.00 Å in the crystal) and site 2 of Ga's 2 kinds (6 O at a mean 2.00 Å in the crystal). Its own record has further notes.", "HSE06": 0.99, "r²SCAN": 0.89}, {"member": "Fe_Ga–Zn_Ga", "note": "It lies on site 1 of Ga's 2 kinds (4 O at a mean 1.84 Å in the crystal) and site 2 of Ga's 2 kinds (6 O at a mean 2.00 Å in the crystal). Its own record has further notes. r²SCAN's rests on an extended curve.", "DD-r²SCAN": 0.92, "HISS": 1.09, "r²SCAN": 0.92}, {"member": "Fe_Ga–Ge_Ga", "note": "It lies on site 1 of Ga's 2 kinds (4 O at a mean 1.84 Å in the crystal) and site 2 of Ga's 2 kinds (6 O at a mean 2.00 Å in the crystal). Its own record has further notes. r²SCAN's rests on an extended curve.", "HSE06": 0.93, "DD-r²SCAN": 1.0}, {"member": "Fe_Ga–Zr_Ga", "note": "It lies on site 2 of Ga's 2 kinds (6 O at a mean 2.00 Å in the crystal) and site 2 of Ga's 2 kinds (6 O at a mean 2.00 Å in the crystal). r²SCAN's rests on an extended curve.", "HSE06": 1.02, "DD-r²SCAN": 1.09, "r²SCAN": 0.89}, {"member": "Fe_Ga–In_Ga", "note": "It lies on site 2 of Ga's 2 kinds (6 O at a mean 2.00 Å in the crystal) and site 2 of Ga's 2 kinds (6 O at a mean 2.00 Å in the crystal). Its own record has further notes. r²SCAN's rests on an extended curve.", "HSE06": 1.03, "DD-r²SCAN": 1.0, "HISS": 1.13, "r²SCAN": 0.92}, {"member": "Fe_Ga–Sn_Ga", "note": "It lies on site 2 of Ga's 2 kinds (6 O at a mean 2.00 Å in the crystal) and site 2 of Ga's 2 kinds (6 O at a mean 2.00 Å in the crystal). r²SCAN's rests on an extended curve.", "HSE06": 0.96, "DD-r²SCAN": 1.03}, {"member": "Fe_Ga–Hf_Ga", "note": "It lies on site 2 of Ga's 2 kinds (6 O at a mean 2.00 Å in the crystal) and site 2 of Ga's 2 kinds (6 O at a mean 2.00 Å in the crystal). r²SCAN's rests on an extended curve.", "HISS": 1.1, "r²SCAN": 0.89}]}, {"quantity": "the classical barrier to capturing an electron, in eV, where the level is in the gap and the curves give one under 2.5", "methods_and_checks": ["DFT, in supercells of 120 to 224 sites, with the screened hybrid HSE06, r²SCAN with 1/ε∞ of exact exchange (DD-r²SCAN), the middle-range hybrid HISS and plain r²SCAN. Each has its own band edges and its own curves, along the line between the two charges' minima. A small v is a vacancy. These missed their lab check: half of 16 in HSE06 were 0.12 to 2.3 eV where the measured activation energy is under 0.09, so a high one doesn't show that the real capture is slow."], "members": [{"member": "Fe_Ga", "note": "It lies on site 2 of Ga's 2 kinds (6 O at a mean 2.00 Å in the crystal). Its own record has further notes."}, {"member": "Fe_Ga–H_i", "note": "It lies on site 2 of Ga's 2 kinds (6 O at a mean 2.00 Å in the crystal). Its own record has further notes. r²SCAN's rests on an extended curve.", "HSE06": 0.01, "r²SCAN": 0.02}, {"member": "Fe_Ga–Li_Ga", "note": "It lies on site 1 of Ga's 2 kinds (4 O at a mean 1.84 Å in the crystal) and site 2 of Ga's 2 kinds (6 O at a mean 2.00 Å in the crystal). Its own record has further notes. HSE06's and HISS's rest on an extended curve. In HISS Fe_Ga–Li_Ga(0) changes its electronic state on the way to the conduction band, probably as its remaining hole hops to the carrier's atom."}, {"member": "Fe_Ga–Li_i", "note": "It lies on site 2 of Ga's 2 kinds (6 O at a mean 2.00 Å in the crystal). Its own record has further notes. r²SCAN's rests on an extended curve.", "HSE06": 0.01, "r²SCAN": 0.01}, {"member": "Be_Ga–Fe_Ga", "note": "It lies on site 1 of Ga's 2 kinds (4 O at a mean 1.84 Å in the crystal) and site 2 of Ga's 2 kinds (6 O at a mean 2.00 Å in the crystal). Its own record has further notes."}, {"member": "C_O–Fe_Ga", "note": "It lies on site 2 of Ga's 2 kinds (6 O at a mean 2.00 Å in the crystal) and site 3 of O's 3 kinds (3 Ga at a mean 1.87 Å in the crystal). Its own record has further notes. r²SCAN's rests on an extended curve.", "HSE06": 0.08, "r²SCAN": 0.0}, {"member": "F_O–Fe_Ga", "note": "It lies on site 1 of O's 3 kinds (3 Ga at a mean 1.91 Å in the crystal) and site 2 of Ga's 2 kinds (6 O at a mean 2.00 Å in the crystal). r²SCAN's rests on an extended curve.", "HSE06": 0.01, "r²SCAN": 0.02}, {"member": "Fe_Ga–Mg_Ga", "note": "It lies on site 2 of Ga's 2 kinds (6 O at a mean 2.00 Å in the crystal) and site 2 of Ga's 2 kinds (6 O at a mean 2.00 Å in the crystal). Its own record has further notes. HSE06's and r²SCAN's rest on an extended curve."}, {"member": "Al_Ga–Fe_Ga", "note": "It lies on site 2 of Ga's 2 kinds (6 O at a mean 2.00 Å in the crystal) and site 2 of Ga's 2 kinds (6 O at a mean 2.00 Å in the crystal). Its own record has further notes."}, {"member": "Fe_Ga–Si_Ga", "note": "It lies on site 1 of Ga's 2 kinds (4 O at a mean 1.84 Å in the crystal) and site 2 of Ga's 2 kinds (6 O at a mean 2.00 Å in the crystal). r²SCAN's rests on an extended curve.", "HSE06": 0.0, "DD-r²SCAN": 0.04, "r²SCAN": 0.07}, {"member": "Fe_Ga–S_O", "note": "It lies on site 1 of O's 3 kinds (3 Ga at a mean 1.91 Å in the crystal) and site 2 of Ga's 2 kinds (6 O at a mean 2.00 Å in the crystal). +1 is never the stable charge. Its own record has further notes."}, {"member": "Cl_O–Fe_Ga", "note": "It lies on site 1 of O's 3 kinds (3 Ga at a mean 1.91 Å in the crystal) and site 2 of Ga's 2 kinds (6 O at a mean 2.00 Å in the crystal). r²SCAN's rests on an extended curve.", "HSE06": 0.02, "r²SCAN": 0.01}, {"member": "Ca_Ga–Fe_Ga", "note": "It lies on site 2 of Ga's 2 kinds (6 O at a mean 2.00 Å in the crystal) and site 2 of Ga's 2 kinds (6 O at a mean 2.00 Å in the crystal). Its own record has further notes. HSE06's and r²SCAN's rest on an extended curve."}, {"member": "Fe_Ga–Zn_Ga", "note": "It lies on site 1 of Ga's 2 kinds (4 O at a mean 1.84 Å in the crystal) and site 2 of Ga's 2 kinds (6 O at a mean 2.00 Å in the crystal). Its own record has further notes. HSE06's, HISS's and r²SCAN's rest on an extended curve."}, {"member": "Fe_Ga–Ge_Ga", "note": "It lies on site 1 of Ga's 2 kinds (4 O at a mean 1.84 Å in the crystal) and site 2 of Ga's 2 kinds (6 O at a mean 2.00 Å in the crystal). Its own record has further notes. r²SCAN's rests on an extended curve.", "HSE06": 0.0, "DD-r²SCAN": 0.06, "r²SCAN": 0.05}, {"member": "Fe_Ga–Zr_Ga", "note": "It lies on site 2 of Ga's 2 kinds (6 O at a mean 2.00 Å in the crystal) and site 2 of Ga's 2 kinds (6 O at a mean 2.00 Å in the crystal). r²SCAN's rests on an extended curve.", "HSE06": 0.0, "DD-r²SCAN": 0.06, "r²SCAN": 0.05}, {"member": "Fe_Ga–In_Ga", "note": "It lies on site 2 of Ga's 2 kinds (6 O at a mean 2.00 Å in the crystal) and site 2 of Ga's 2 kinds (6 O at a mean 2.00 Å in the crystal). Its own record has further notes."}, {"member": "Fe_Ga–Sn_Ga", "note": "It lies on site 2 of Ga's 2 kinds (6 O at a mean 2.00 Å in the crystal) and site 2 of Ga's 2 kinds (6 O at a mean 2.00 Å in the crystal). r²SCAN's rests on an extended curve.", "HSE06": 0.0, "DD-r²SCAN": 0.04, "r²SCAN": 0.06}, {"member": "Fe_Ga–Hf_Ga", "note": "It lies on site 2 of Ga's 2 kinds (6 O at a mean 2.00 Å in the crystal) and site 2 of Ga's 2 kinds (6 O at a mean 2.00 Å in the crystal). r²SCAN's rests on an extended curve.", "HSE06": 0.0, "DD-r²SCAN": 0.06, "r²SCAN": 0.06}]}, {"quantity": "the classical barrier to capturing a hole, in eV, where the level is in the gap and the curves give one under 2.5", "methods_and_checks": ["DFT, in supercells of 120 to 224 sites, with the screened hybrid HSE06, r²SCAN with 1/ε∞ of exact exchange (DD-r²SCAN), the middle-range hybrid HISS and plain r²SCAN. Each has its own band edges and its own curves, along the line between the two charges' minima. A small v is a vacancy. These missed their lab check: half of 16 in HSE06 were 0.12 to 2.3 eV where the measured activation energy is under 0.09, so a high one doesn't show that the real capture is slow."], "members": [{"member": "Fe_Ga", "note": "It lies on site 2 of Ga's 2 kinds (6 O at a mean 2.00 Å in the crystal). Its own record has further notes. HSE06's, DD-r²SCAN's and r²SCAN's rest on an extended curve.", "HSE06": 0.03, "DD-r²SCAN": 0.0, "HISS": 0.02, "r²SCAN": 0.04}, {"member": "Fe_Ga–H_i", "note": "It lies on site 2 of Ga's 2 kinds (6 O at a mean 2.00 Å in the crystal). Its own record has further notes."}, {"member": "Fe_Ga–Li_Ga", "note": "It lies on site 1 of Ga's 2 kinds (4 O at a mean 1.84 Å in the crystal) and site 2 of Ga's 2 kinds (6 O at a mean 2.00 Å in the crystal). Its own record has further notes. HISS's and r²SCAN's rest on an extended curve.", "HSE06": 0.0, "HISS": 0.02, "r²SCAN": 0.07}, {"member": "Fe_Ga–Li_i", "note": "It lies on site 2 of Ga's 2 kinds (6 O at a mean 2.00 Å in the crystal). Its own record has further notes."}, {"member": "Be_Ga–Fe_Ga", "note": "It lies on site 1 of Ga's 2 kinds (4 O at a mean 1.84 Å in the crystal) and site 2 of Ga's 2 kinds (6 O at a mean 2.00 Å in the crystal). Its own record has further notes.", "HSE06": 0.0, "HISS": 0.0, "r²SCAN": 0.01}, {"member": "C_O–Fe_Ga", "note": "It lies on site 2 of Ga's 2 kinds (6 O at a mean 2.00 Å in the crystal) and site 3 of O's 3 kinds (3 Ga at a mean 1.87 Å in the crystal). Its own record has further notes."}, {"member": "F_O–Fe_Ga", "note": "It lies on site 1 of O's 3 kinds (3 Ga at a mean 1.91 Å in the crystal) and site 2 of Ga's 2 kinds (6 O at a mean 2.00 Å in the crystal)."}, {"member": "Fe_Ga–Mg_Ga", "note": "It lies on site 2 of Ga's 2 kinds (6 O at a mean 2.00 Å in the crystal) and site 2 of Ga's 2 kinds (6 O at a mean 2.00 Å in the crystal). Its own record has further notes. r²SCAN's rests on an extended curve.", "HSE06": 0.02, "DD-r²SCAN": 0.0, "HISS": 0.01, "r²SCAN": 0.03}, {"member": "Al_Ga–Fe_Ga", "note": "It lies on site 2 of Ga's 2 kinds (6 O at a mean 2.00 Å in the crystal) and site 2 of Ga's 2 kinds (6 O at a mean 2.00 Å in the crystal). Its own record has further notes. DD-r²SCAN's and r²SCAN's rest on an extended curve.", "HSE06": 0.03, "DD-r²SCAN": 0.0, "HISS": 0.02, "r²SCAN": 0.04}, {"member": "Fe_Ga–Si_Ga", "note": "It lies on site 1 of Ga's 2 kinds (4 O at a mean 1.84 Å in the crystal) and site 2 of Ga's 2 kinds (6 O at a mean 2.00 Å in the crystal)."}, {"member": "Fe_Ga–S_O", "note": "It lies on site 1 of O's 3 kinds (3 Ga at a mean 1.91 Å in the crystal) and site 2 of Ga's 2 kinds (6 O at a mean 2.00 Å in the crystal). +1 is never the stable charge. Its own record has further notes.", "r²SCAN": 0.04}, {"member": "Cl_O–Fe_Ga", "note": "It lies on site 1 of O's 3 kinds (3 Ga at a mean 1.91 Å in the crystal) and site 2 of Ga's 2 kinds (6 O at a mean 2.00 Å in the crystal)."}, {"member": "Ca_Ga–Fe_Ga", "note": "It lies on site 2 of Ga's 2 kinds (6 O at a mean 2.00 Å in the crystal) and site 2 of Ga's 2 kinds (6 O at a mean 2.00 Å in the crystal). Its own record has further notes. r²SCAN's rests on an extended curve.", "HSE06": 0.03, "DD-r²SCAN": 0.0, "HISS": 0.01, "r²SCAN": 0.03}, {"member": "Fe_Ga–Zn_Ga", "note": "It lies on site 1 of Ga's 2 kinds (4 O at a mean 1.84 Å in the crystal) and site 2 of Ga's 2 kinds (6 O at a mean 2.00 Å in the crystal). Its own record has further notes. DD-r²SCAN's and r²SCAN's rest on an extended curve.", "HSE06": 0.02, "DD-r²SCAN": 0.0, "HISS": 0.01, "r²SCAN": 0.03}, {"member": "Fe_Ga–Ge_Ga", "note": "It lies on site 1 of Ga's 2 kinds (4 O at a mean 1.84 Å in the crystal) and site 2 of Ga's 2 kinds (6 O at a mean 2.00 Å in the crystal). Its own record has further notes."}, {"member": "Fe_Ga–Zr_Ga", "note": "It lies on site 2 of Ga's 2 kinds (6 O at a mean 2.00 Å in the crystal) and site 2 of Ga's 2 kinds (6 O at a mean 2.00 Å in the crystal)."}, {"member": "Fe_Ga–In_Ga", "note": "It lies on site 2 of Ga's 2 kinds (6 O at a mean 2.00 Å in the crystal) and site 2 of Ga's 2 kinds (6 O at a mean 2.00 Å in the crystal). Its own record has further notes. DD-r²SCAN's and r²SCAN's rest on an extended curve.", "HSE06": 0.02, "DD-r²SCAN": 0.0, "HISS": 0.01, "r²SCAN": 0.03}, {"member": "Fe_Ga–Sn_Ga", "note": "It lies on site 2 of Ga's 2 kinds (6 O at a mean 2.00 Å in the crystal) and site 2 of Ga's 2 kinds (6 O at a mean 2.00 Å in the crystal)."}, {"member": "Fe_Ga–Hf_Ga", "note": "It lies on site 2 of Ga's 2 kinds (6 O at a mean 2.00 Å in the crystal) and site 2 of Ga's 2 kinds (6 O at a mean 2.00 Å in the crystal)."}]}]}